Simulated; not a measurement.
{"material": "amorphous B₀.₅Ga₀.₅O₁.₂₉N₀.₁₄ on InGaP₂", "family": "amorphous insulators on silicon, germanium and other cubic channels", "design": {"channel": "InGaP2", "host": "Ga", "guest": "B", "share": 0.5, "nitrogen": 0.1}, "what": "one periodic stack of amorphous B₀.₅Ga₀.₅O₁.₂₉N₀.₁₄ and InGaP₂(001), with two interfaces", "formula": "Ga58In24B34N10O99P40", "method": "A stack is periodic, with two abrupt interfaces on InGaP₂(001), and has no native oxide, interlayer, hydrogen or fixed charge. Both of the channel's faces end in Ga and In. The insulator has just enough extra anions to take the electrons of the faces' cut bonds. The channel is an unstrained, ordered cell of eight atoms, and not a random alloy. The insulator was melted and quenched between the faces by the learned potential PET-MAD, with every mass set to 25 u, under restraints that keep the channel whole, its back bonds free of anions, the anions apart and the film unpolarised. Then r²SCAN relaxed it for up to about eight steps at one k-point, with the channel's inner planes held, and lined up the two sides by the potentials at their atoms. The insulator's edges are medians over 6 cells of the glass alone, which PET-MAD quenched and r²SCAN relaxed. They are from PBE0 with 1/ε∞ of exact exchange, in one snapshot of PET-MAD's zero-point and 300 K vibrations. The channel's edges are HSE06's at r²SCAN's lattice, with the valence edge raised as spin–orbit coupling raises r²SCAN's. The code is our DFT code, but for the channel's lattice and spin–orbit shift and the glass's ε∞, which are VASP's.", "check_against_measurements": {"summary": "This method failed its check, against internal photoemission from one group on 12 channels and photoemission from seven groups on silicon. Between channels, a change in the insulator's conduction edge over the channel's valence edge was 0.68 eV off (root mean square), where 0.5 was allowed and predicting no change gives 0.70. A change of insulator was 0.69 eV off for electrons, against 0.64, and 0.87 for holes, against 0.92. Without silica, both were about twice as far off as predicting no change. Against internal photoemission, the conduction edges of insulators other than silica lay 0.5 eV too low on silicon, on average, and 0.5 eV too high on germanium. Barriers for holes were 0.7 eV too high on average, and Al₂O₃'s and HfO₂'s on silicon 0.9 to 2.3 eV too high. Nine of the alloy channels weren't compared, SiGe among them. The channel's gap, which the barrier for electrons subtracts, is unchecked, as are the density, the permittivity and the bonds.", "properties": {}}, "caveats": ["The potential feels no long-range field, and it sets where the ions near the interface end up, and so the interface's dipole. Melting eight pairs again in r²SCAN moved their mean barriers by up to 0.7 eV, and the standard errors leave that out.", "A stack has a gap if r²SCAN gives it over 0.3 eV at its one k-point. The others are averaged in, and the mean is unsound if they are the majority.", "By our own rule, a cell is partly crystallised if its cations' strongest Bragg peak is over half a perfect crystal's. Glassy ones have 0.15 to 0.4 of it, and some lie between.", "The hybrid's gaps of these glasses can miss those of real films by about 2 eV either way. Silica's is 9.9 eV against a measured 8.9 (Afanas'ev and Stesmans, 2000)."], "this_stack": {"electron_barrier_ev": 2.061, "hole_barrier_ev": 2.513, "r2scan_gap_at_one_k_point_ev": 1.831}, "mean_of_all_stacks": {"electron_barrier_ev": 1.923, "hole_barrier_ev": 2.654, "percent_with_a_gap": 90.0}, "partly_crystallised": false, "strongest_bragg_peak_of_the_cations": 0.135, "mean_atom_of_the_channel_faces": {"bonds_to_insulator_anions": 2.375, "bonds_to_insulator_cations": 0.125, "bonds_along_the_face": 0.0, "share_with_under_four_bonds": 0.0}, "largest_force_left_ev_angstrom": 0.057, "quench_ps": 14.1, "structure_from_learned_potential": {"lattice_angstrom": [[11.355, 0.0, 0.0], [0.0, 11.355, 0.0], [0.0, 0.0, 34.637]], "sites_fractional": [["Ga", 0.0352, 0.9512, 0.4154], ["In", 0.2039, 0.2263, 0.4147], ["Ga", 0.0026, 0.5147, 0.4046], ["In", 0.2385, 0.729, 0.4098], ["Ga", 0.4996, 0.0295, 0.4065], ["In", 0.7361, 0.2242, 0.4074], ["Ga", 0.5095, 0.4948, 0.401], ["In", 0.7156, 0.7423, 0.415], ["P", 0.1098, 0.3747, 0.3685], ["P", 0.3706, 0.1394, 0.3688], ["P", 0.1199, 0.857, 0.3634], ["P", 0.3929, 0.6308, 0.3678], ["P", 0.619, 0.3628, 0.3648], ["P", 0.8987, 0.1216, 0.3715], ["P", 0.6127, 0.8852, 0.3701], ["P", 0.8752, 0.6385, 0.3704], ["Ga", 0.9933, 0.2496, 0.3278], ["In", 0.2506, 0.0008, 0.3278], ["Ga", 0.9941, 0.7455, 0.3256], ["In", 0.2518, 0.4991, 0.3286], ["Ga", 0.4952, 0.247, 0.3263], ["In", 0.7582, 0.0062, 0.329], ["Ga", 0.5028, 0.757, 0.3271], ["In", 0.7523, 0.5006, 0.3278], ["P", 0.1144, 0.125, 0.2868], ["P", 0.3856, 0.375, 0.2868], ["P", 0.1144, 0.625, 0.2868], ["P", 0.3856, 0.875, 0.2868], ["P", 0.6144, 0.125, 0.2868], ["P", 0.8856, 0.375, 0.2868], ["P", 0.6144, 0.625, 0.2868], ["P", 0.8856, 0.875, 0.2868], ["Ga", 0.0, 0.0, 0.2459], ["In", 0.25, 0.25, 0.2459], ["Ga", 0.0, 0.5, 0.2459], ["In", 0.25, 0.75, 0.2459], ["Ga", 0.5, 0.0, 0.2459], ["In", 0.75, 0.25, 0.2459], ["Ga", 0.5, 0.5, 0.2459], ["In", 0.75, 0.75, 0.2459], ["P", 0.1144, 0.375, 0.2049], ["P", 0.3856, 0.125, 0.2049], ["P", 0.1144, 0.875, 0.2049], ["P", 0.3856, 0.625, 0.2049], ["P", 0.6144, 0.375, 0.2049], ["P", 0.8856, 0.125, 0.2049], ["P", 0.6144, 0.875, 0.2049], ["P", 0.8856, 0.625, 0.2049], ["Ga", 0.0, 0.25, 0.1639], ["In", 0.25, 0.0, 0.1639], ["Ga", 0.0, 0.75, 0.1639], ["In", 0.25, 0.5, 0.1639], ["Ga", 0.5, 0.25, 0.1639], ["In", 0.75, 0.0, 0.1639], ["Ga", 0.5, 0.75, 0.1639], ["In", 0.75, 0.5, 0.1639], ["P", 0.1144, 0.125, 0.1229], ["P", 0.3856, 0.375, 0.1229], ["P", 0.1144, 0.625, 0.1229], ["P", 0.3856, 0.875, 0.1229], ["P", 0.6144, 0.125, 0.1229], ["P", 0.8856, 0.375, 0.1229], ["P", 0.6144, 0.625, 0.1229], ["P", 0.8856, 0.875, 0.1229], ["Ga", 0.0024, 0.9993, 0.0804], ["In", 0.2572, 0.2452, 0.0812], ["Ga", 0.0076, 0.4942, 0.0801], ["In", 0.2508, 0.7472, 0.0806], ["Ga", 0.5038, 0.9976, 0.0847], ["In", 0.7582, 0.2461, 0.0807], ["Ga", 0.5033, 0.4965, 0.0833], ["In", 0.7667, 0.7348, 0.0831], ["P", 0.134, 0.3784, 0.0383], ["P", 0.4002, 0.1202, 0.0423], ["P", 0.118, 0.8767, 0.0386], ["P", 0.3912, 0.616, 0.0413], ["P", 0.6209, 0.3762, 0.0419], ["P", 0.8964, 0.1277, 0.0356], ["P", 0.6379, 0.8824, 0.0509], ["P", 0.8925, 0.612, 0.037], ["Ga", 0.0449, 0.234, 0.9982], ["In", 0.27, 0.9942, 0.0011], ["Ga", 0.987, 0.7645, 0.9994], ["In", 0.2943, 0.471, 0.994], ["Ga", 0.5073, 0.2525, 0.0009], ["In", 0.7349, 0.0159, 0.0001], ["Ga", 0.534, 0.7406, 0.0163], ["In", 0.7382, 0.5004, 0.9954], ["O", 0.2311, 0.0118, 0.8841], ["O", 0.8102, 0.8065, 0.4635], ["B", 0.0184, 0.4377, 0.7113], ["B", 0.1871, 0.6901, 0.5916], ["O", 0.2377, 0.2314, 0.7822], ["Ga", 0.0268, 0.1237, 0.5708], ["Ga", 0.2449, 0.9511, 0.466], ["O", 0.125, 0.8347, 0.45], ["Ga", 0.1917, 0.701, 0.7947], ["B", 0.9349, 0.3625, 0.5588], ["N", 0.1894, 0.6232, 0.5016], ["Ga", 0.8819, 0.4117, 0.7855], ["O", 0.3597, 0.4866, 0.8912], ["N", 0.2171, 0.2312, 0.7147], ["Ga", 0.2336, 0.1329, 0.6738], ["O", 0.7197, 0.3935, 0.8531], ["O", 0.346, 0.1593, 0.6358], ["O", 0.0435, 0.9513, 0.8579], ["O", 0.641, 0.5632, 0.4287], ["O", 0.6116, 0.7376, 0.8386], ["O", 0.6616, 0.7721, 0.5342], ["O", 0.5089, 0.2214, 0.7127], ["O", 0.8189, 0.3984, 0.5532], ["B", 0.6251, 0.2071, 0.7042], ["B", 0.23, 0.3602, 0.7149], ["O", 0.593, 0.6186, 0.7829], ["O", 0.7118, 0.1601, 0.5105], ["O", 0.6329, 0.9154, 0.9605], ["Ga", 0.4705, 0.3588, 0.734], ["B", 0.6414, 0.5098, 0.7746], ["O", 0.1174, 0.589, 0.582], ["O", 0.2368, 0.0432, 0.7487], ["B", 0.2504, 0.9244, 0.7503], ["O", 0.63, 0.1712, 0.9734], ["Ga", 0.958, 0.0686, 0.6571], ["O", 0.8312, 0.139, 0.7364], ["O", 0.9429, 0.3528, 0.893], ["O", 0.2193, 0.5476, 0.7877], ["O", 0.2953, 0.7044, 0.5765], ["O", 0.1809, 0.8554, 0.774], ["O", 0.6978, 0.515, 0.5952], ["Ga", 0.2184, 0.1192, 0.9267], ["O", 0.2244, 0.7822, 0.9298], ["O", 0.4804, 0.8437, 0.9225], ["B", 0.8966, 0.5107, 0.6556], ["O", 0.1404, 0.312, 0.8352], ["Ga", 0.1478, 0.4733, 0.8262], ["B", 0.4457, 0.8204, 0.4538], ["O", 0.2886, 0.0734, 0.5019], ["Ga", 0.7511, 0.4789, 0.4603], ["Ga", 0.4103, 0.358, 0.9186], ["N", 0.4196, 0.3571, 0.9715], ["B", 0.3657, 0.7797, 0.8356], ["O", 0.0212, 0.4116, 0.5335], ["O", 0.1512, 0.1304, 0.9773], ["O", 0.3816, 0.4079, 0.4229], ["O", 0.153, 0.1022, 0.8275], ["O", 0.43, 0.7303, 0.805], ["Ga", 0.7325, 0.7816, 0.9534], ["O", 0.4681, 0.8395, 0.6738], ["O", 0.006, 0.3248, 0.9553], ["B", 0.7126, 0.0725, 0.8614], ["B", 0.5446, 0.6944, 0.8082], ["O", 0.2261, 0.8613, 0.514], ["Ga", 0.5902, 0.6771, 0.4982], ["O", 0.3331, 0.866, 0.7275], ["O", 0.3553, 0.7457, 0.461], ["O", 0.8595, 0.6581, 0.8425], ["O", 0.4807, 0.9933, 0.6251], ["O", 0.4821, 0.3836, 0.4819], ["Ga", 0.7228, 0.6491, 0.8675], ["B", 0.3631, 0.1645, 0.4939], ["O", 0.9495, 0.5141, 0.6909], ["Ga", 0.1071, 0.3021, 0.8898], ["O", 0.076, 0.1403, 0.8934], ["O", 0.0269, 0.7235, 0.8072], ["Ga", 0.0401, 0.9009, 0.8094], ["O", 0.2108, 0.0287, 0.5845], ["O", 0.1263, 0.5958, 0.4323], ["O", 0.8588, 0.8456, 0.9783], ["B", 0.7856, 0.2431, 0.4932], ["Ga", 0.1242, 0.9326, 0.6166], ["Ga", 0.9879, 0.7185, 0.5803], ["O", 0.621, 0.0066, 0.8741], ["O", 0.5604, 0.7865, 0.4581], ["O", 0.7162, 0.7737, 0.9017], ["O", 0.4594, 0.6114, 0.5187], ["O", 0.151, 0.4943, 0.8801], ["Ga", 0.0929, 0.7652, 0.4988], ["B", 0.6428, 0.4247, 0.8812], ["O", 0.7959, 0.3626, 0.9452], ["O", 0.6337, 0.5387, 0.8917], ["B", 0.7822, 0.5928, 0.6072], ["N", 0.9187, 0.9939, 0.4508], ["N", 0.9392, 0.2319, 0.6601], ["Ga", 0.3022, 0.9708, 0.5473], ["O", 0.665, 0.0914, 0.6991], ["O", 0.1696, 0.0452, 0.4297], ["O", 0.5729, 0.3376, 0.9017], ["O", 0.8474, 0.9934, 0.6857], ["B", 0.511, 0.8794, 0.6383], ["O", 0.8214, 0.5979, 0.6449], ["O", 0.9152, 0.4645, 0.4484], ["O", 0.2326, 0.5709, 0.939], ["O", 0.7498, 0.065, 0.8236], ["Ga", 0.3194, 0.892, 0.9065], ["O", 0.2621, 0.2728, 0.9101], ["Ga", 0.8296, 0.276, 0.8592], ["B", 0.9527, 0.6354, 0.8212], ["B", 0.4047, 0.0617, 0.6452], ["O", 0.4134, 0.8617, 0.8591], ["Ga", 0.012, 0.3653, 0.4802], ["B", 0.7179, 0.041, 0.5253], ["O", 0.3318, 0.2465, 0.4641], ["O", 0.9557, 0.3655, 0.7377], ["O", 0.9854, 0.5151, 0.8123], ["O", 0.5683, 0.4173, 0.7679], ["O", 0.4464, 0.8543, 0.9892], ["N", 0.1113, 0.7739, 0.6111], ["B", 0.1779, 0.2097, 0.8159], ["Ga", 0.3304, 0.7197, 0.524], ["O", 0.058, 0.2347, 0.4521], ["O", 0.7605, 0.5014, 0.7724], ["O", 0.0764, 0.678, 0.9661], ["N", 0.7223, 0.3153, 0.4654], ["B", 0.8398, 0.9229, 0.472], ["O", 0.3638, 0.0151, 0.6813], ["O", 0.1612, 0.4324, 0.4727], ["Ga", 0.577, 0.8576, 0.8774], ["O", 0.6505, 0.0165, 0.5551], ["B", 0.707, 0.4379, 0.5648], ["O", 0.3319, 0.4178, 0.721], ["O", 0.5893, 0.1356, 0.4355], ["O", 0.9008, 0.243, 0.5004], ["Ga", 0.8547, 0.2739, 0.7044], ["B", 0.231, 0.1643, 0.7492], ["O", 0.4666, 0.1695, 0.5115], ["B", 0.9122, 0.3473, 0.9326], ["B", 0.1206, 0.0462, 0.865], ["B", 0.943, 0.3042, 0.6265], ["O", 0.0573, 0.068, 0.5243], ["O", 0.1201, 0.0218, 0.6635], ["N", 0.9651, 0.7678, 0.5293], ["Ga", 0.1745, 0.4979, 0.541], ["N", 0.7658, 0.157, 0.8882], ["O", 0.9621, 0.9885, 0.7759], ["O", 0.5741, 0.8144, 0.6139], ["O", 0.8346, 0.6645, 0.5807], ["O", 0.9173, 0.4242, 0.629], ["O", 0.609, 0.4018, 0.5453], ["Ga", 0.8134, 0.7279, 0.5205], ["O", 0.2533, 0.7469, 0.8409], ["N", 0.9704, 0.2719, 0.5866], ["B", 0.1749, 0.6867, 0.9444], ["O", 0.977, 0.0118, 0.6062], ["O", 0.1345, 0.432, 0.706], ["O", 0.7342, 0.5943, 0.4972], ["O", 0.7897, 0.9658, 0.506], ["B", 0.515, 0.8792, 0.958], ["O", 0.6977, 0.3031, 0.6997], ["B", 0.3907, 0.9037, 0.6953], ["B", 0.2511, 0.5194, 0.9019], ["B", 0.395, 0.3532, 0.4566], ["Ga", 0.9939, 0.1108, 0.4797], ["Ga", 0.4575, 0.4513, 0.5339], ["Ga", 0.8642, 0.103, 0.7899], ["Ga", 0.5781, 0.876, 0.5653], ["B", 0.164, 0.551, 0.4685], ["O", 0.4088, 0.9336, 0.4422], ["Ga", 0.6838, 0.2304, 0.9274], ["O", 0.6501, 0.6657, 0.9818], ["O", 0.3337, 0.0151, 0.9464], ["O", 0.4317, 0.8737, 0.5401], ["O", 0.8896, 0.2654, 0.809], ["B", 0.7801, 0.0645, 0.7074], ["O", 0.3102, 0.4165, 0.5477], ["Ga", 0.5792, 0.2367, 0.4818]]}, "structure_after_r2scan": {"lattice_angstrom": [[11.355, 0.0, 0.0], [0.0, 11.355, 0.0], [0.0, 0.0, 34.637]], "sites_fractional": [["Ga", 0.034, 0.9515, 0.4166], ["In", 0.2021, 0.226, 0.4157], ["Ga", 0.0009, 0.5136, 0.4056], ["In", 0.2355, 0.7282, 0.4107], ["Ga", 0.4988, 0.0272, 0.4073], ["In", 0.7344, 0.2242, 0.4086], ["Ga", 0.5074, 0.4936, 0.4015], ["In", 0.713, 0.7411, 0.4167], ["P", 0.1076, 0.3729, 0.3692], ["P", 0.3699, 0.1391, 0.3697], ["P", 0.1179, 0.8572, 0.3641], ["P", 0.3915, 0.6313, 0.3684], ["P", 0.6177, 0.3616, 0.3652], ["P", 0.8976, 0.1225, 0.3723], ["P", 0.6121, 0.8838, 0.3709], ["P", 0.8747, 0.6395, 0.3715], ["Ga", 0.993, 0.2488, 0.3278], ["In", 0.2506, 0.0004, 0.3282], ["Ga", 0.9933, 0.7449, 0.3259], ["In", 0.2508, 0.4982, 0.3293], ["Ga", 0.4941, 0.2456, 0.3264], ["In", 0.7575, 0.0058, 0.3296], ["Ga", 0.5024, 0.7564, 0.3274], ["In", 0.7525, 0.5006, 0.3284], ["P", 0.1144, 0.125, 0.2868], ["P", 0.3856, 0.375, 0.2868], ["P", 0.1144, 0.625, 0.2868], ["P", 0.3856, 0.875, 0.2868], ["P", 0.6144, 0.125, 0.2868], ["P", 0.8856, 0.375, 0.2868], ["P", 0.6144, 0.625, 0.2868], ["P", 0.8856, 0.875, 0.2868], ["Ga", 0.0, 0.0, 0.2459], ["In", 0.25, 0.25, 0.2459], ["Ga", 0.0, 0.5, 0.2459], ["In", 0.25, 0.75, 0.2459], ["Ga", 0.5, 0.0, 0.2459], ["In", 0.75, 0.25, 0.2459], ["Ga", 0.5, 0.5, 0.2459], ["In", 0.75, 0.75, 0.2459], ["P", 0.1144, 0.375, 0.2049], ["P", 0.3856, 0.125, 0.2049], ["P", 0.1144, 0.875, 0.2049], ["P", 0.3856, 0.625, 0.2049], ["P", 0.6144, 0.375, 0.2049], ["P", 0.8856, 0.125, 0.2049], ["P", 0.6144, 0.875, 0.2049], ["P", 0.8856, 0.625, 0.2049], ["Ga", 0.0, 0.25, 0.1639], ["In", 0.25, 0.0, 0.1639], ["Ga", 0.0, 0.75, 0.1639], ["In", 0.25, 0.5, 0.1639], ["Ga", 0.5, 0.25, 0.1639], ["In", 0.75, 0.0, 0.1639], ["Ga", 0.5, 0.75, 0.1639], ["In", 0.75, 0.5, 0.1639], ["P", 0.1144, 0.125, 0.1229], ["P", 0.3856, 0.375, 0.1229], ["P", 0.1144, 0.625, 0.1229], ["P", 0.3856, 0.875, 0.1229], ["P", 0.6144, 0.125, 0.1229], ["P", 0.8856, 0.375, 0.1229], ["P", 0.6144, 0.625, 0.1229], ["P", 0.8856, 0.875, 0.1229], ["Ga", 0.9996, 0.0011, 0.0802], ["In", 0.2534, 0.2478, 0.0809], ["Ga", 0.0043, 0.4962, 0.0802], ["In", 0.2472, 0.7497, 0.0807], ["Ga", 0.5011, 0.9996, 0.085], ["In", 0.7556, 0.2478, 0.0805], ["Ga", 0.5009, 0.4979, 0.0834], ["In", 0.7639, 0.737, 0.0833], ["P", 0.1264, 0.3793, 0.0382], ["P", 0.393, 0.1182, 0.0426], ["P", 0.1104, 0.875, 0.0386], ["P", 0.386, 0.6164, 0.042], ["P", 0.6141, 0.3756, 0.0423], ["P", 0.8889, 0.1262, 0.0354], ["P", 0.6327, 0.8827, 0.0512], ["P", 0.8857, 0.612, 0.0373], ["Ga", 0.0361, 0.2332, 0.9987], ["In", 0.2638, 0.99, 0.0012], ["Ga", 0.9744, 0.7664, 0.9993], ["In", 0.2852, 0.4743, 0.9947], ["Ga", 0.4967, 0.2525, 0.002], ["In", 0.7262, 0.0128, 0.9996], ["Ga", 0.5262, 0.7428, 0.0167], ["In", 0.7288, 0.5018, 0.9962], ["O", 0.2135, 0.0133, 0.8839], ["O", 0.8068, 0.809, 0.4649], ["B", 0.0001, 0.4461, 0.7147], ["B", 0.1814, 0.6953, 0.5922], ["O", 0.2005, 0.2334, 0.7839], ["Ga", 0.003, 0.1369, 0.5709], ["Ga", 0.2441, 0.9499, 0.4666], ["O", 0.1222, 0.8339, 0.4508], ["Ga", 0.1729, 0.7025, 0.7962], ["B", 0.9259, 0.3732, 0.5597], ["N", 0.1865, 0.6237, 0.5027], ["Ga", 0.8583, 0.4143, 0.7878], ["O", 0.3423, 0.4825, 0.8922], ["N", 0.1934, 0.2352, 0.7166], ["Ga", 0.217, 0.1428, 0.6743], ["O", 0.6995, 0.3919, 0.8549], ["O", 0.3363, 0.1767, 0.6394], ["O", 0.023, 0.946, 0.8613], ["O", 0.6404, 0.5611, 0.4285], ["O", 0.5882, 0.7286, 0.8386], ["O", 0.6588, 0.771, 0.5365], ["O", 0.4961, 0.2188, 0.7137], ["O", 0.8123, 0.4113, 0.5533], ["B", 0.6133, 0.2033, 0.7067], ["B", 0.2106, 0.3631, 0.719], ["O", 0.5504, 0.6047, 0.7838], ["O", 0.7092, 0.1611, 0.512], ["O", 0.6179, 0.9132, 0.9604], ["Ga", 0.4556, 0.3548, 0.7354], ["B", 0.6188, 0.5054, 0.7776], ["O", 0.1122, 0.5924, 0.5832], ["O", 0.2028, 0.0451, 0.7503], ["B", 0.2209, 0.9267, 0.7502], ["O", 0.619, 0.1687, 0.9751], ["Ga", 0.9489, 0.0725, 0.6567], ["O", 0.8274, 0.1367, 0.7369], ["O", 0.9231, 0.3523, 0.894], ["O", 0.2005, 0.5486, 0.7914], ["O", 0.2895, 0.7085, 0.5769], ["O", 0.1554, 0.8547, 0.7742], ["O", 0.6883, 0.5217, 0.596], ["Ga", 0.2026, 0.1164, 0.9279], ["O", 0.2075, 0.7873, 0.9312], ["O", 0.4635, 0.8378, 0.923], ["B", 0.882, 0.5189, 0.6583], ["O", 0.1189, 0.3132, 0.8397], ["Ga", 0.127, 0.4743, 0.8294], ["B", 0.4438, 0.8186, 0.4547], ["O", 0.2869, 0.0721, 0.5027], ["Ga", 0.7483, 0.4794, 0.461], ["Ga", 0.3913, 0.3551, 0.92], ["N", 0.4078, 0.3569, 0.9728], ["B", 0.3477, 0.7911, 0.8348], ["O", 0.0153, 0.417, 0.5347], ["O", 0.1417, 0.1275, 0.9793], ["O", 0.3795, 0.4067, 0.4237], ["O", 0.1179, 0.1039, 0.8297], ["O", 0.4091, 0.7417, 0.8038], ["Ga", 0.7193, 0.782, 0.9525], ["O", 0.4456, 0.85, 0.6744], ["O", 0.9941, 0.3207, 0.9547], ["B", 0.6938, 0.0722, 0.8634], ["B", 0.5182, 0.6913, 0.8081], ["O", 0.2225, 0.8618, 0.5146], ["Ga", 0.5859, 0.6782, 0.5003], ["O", 0.3049, 0.8726, 0.7268], ["O", 0.3536, 0.7434, 0.4615], ["O", 0.8412, 0.6592, 0.8458], ["O", 0.4748, 0.0118, 0.6294], ["O", 0.4793, 0.3828, 0.4829], ["Ga", 0.7005, 0.6425, 0.8677], ["B", 0.361, 0.1635, 0.495], ["O", 0.9363, 0.5239, 0.6933], ["Ga", 0.085, 0.2962, 0.8939], ["O", 0.0552, 0.135, 0.8973], ["O", 0.0083, 0.7208, 0.8104], ["Ga", 0.0159, 0.8952, 0.8128], ["O", 0.2303, 0.0195, 0.5892], ["O", 0.1261, 0.5939, 0.4332], ["O", 0.8443, 0.8468, 0.9786], ["B", 0.7833, 0.2436, 0.4945], ["Ga", 0.1199, 0.9382, 0.6157], ["Ga", 0.983, 0.7181, 0.5813], ["O", 0.6059, 0.0031, 0.8769], ["O", 0.5585, 0.7853, 0.4595], ["O", 0.6956, 0.7691, 0.9014], ["O", 0.4556, 0.6105, 0.52], ["O", 0.1341, 0.5062, 0.8821], ["Ga", 0.0899, 0.7652, 0.4994], ["B", 0.622, 0.4215, 0.8831], ["O", 0.7824, 0.3621, 0.9477], ["O", 0.6129, 0.5352, 0.8941], ["B", 0.7729, 0.5987, 0.6085], ["N", 0.9206, 0.9938, 0.4533], ["N", 0.9286, 0.2359, 0.6611], ["Ga", 0.3028, 0.9673, 0.5478], ["O", 0.6537, 0.0874, 0.7035], ["O", 0.1676, 0.0454, 0.4311], ["O", 0.5546, 0.3332, 0.9034], ["O", 0.836, 0.9972, 0.6844], ["B", 0.496, 0.8942, 0.6403], ["O", 0.8067, 0.6049, 0.647], ["O", 0.9129, 0.465, 0.4496], ["O", 0.2241, 0.5761, 0.9403], ["O", 0.7253, 0.0706, 0.8249], ["Ga", 0.3031, 0.8931, 0.906], ["O", 0.2417, 0.2722, 0.9129], ["Ga", 0.8098, 0.2748, 0.8601], ["B", 0.9329, 0.6336, 0.8241], ["B", 0.3937, 0.0776, 0.6482], ["O", 0.399, 0.8694, 0.8591], ["Ga", 0.0096, 0.3667, 0.4814], ["B", 0.7151, 0.0421, 0.5267], ["O", 0.3296, 0.2454, 0.465], ["O", 0.9318, 0.3738, 0.7396], ["O", 0.9642, 0.5139, 0.8152], ["O", 0.563, 0.4031, 0.7684], ["O", 0.4337, 0.8546, 0.9901], ["N", 0.1047, 0.7788, 0.6114], ["B", 0.1462, 0.2112, 0.8183], ["Ga", 0.3271, 0.719, 0.5247], ["O", 0.0575, 0.2359, 0.4538], ["O", 0.738, 0.5129, 0.7803], ["O", 0.0625, 0.6772, 0.9667], ["N", 0.72, 0.3153, 0.4667], ["B", 0.8388, 0.9246, 0.4737], ["O", 0.3465, 0.0276, 0.6834], ["O", 0.1594, 0.4324, 0.4744], ["Ga", 0.56, 0.8538, 0.8778], ["O", 0.6483, 0.0172, 0.5566], ["B", 0.6993, 0.4452, 0.5656], ["O", 0.3156, 0.4154, 0.7255], ["O", 0.5878, 0.1344, 0.4363], ["O", 0.8983, 0.2443, 0.5023], ["Ga", 0.8436, 0.2735, 0.7055], ["B", 0.1988, 0.1661, 0.7506], ["O", 0.4646, 0.1685, 0.5126], ["B", 0.8961, 0.3462, 0.9337], ["B", 0.0974, 0.0436, 0.8674], ["B", 0.9292, 0.3119, 0.6284], ["O", 0.0558, 0.0763, 0.5277], ["O", 0.1092, 0.027, 0.6632], ["N", 0.9622, 0.7661, 0.5302], ["Ga", 0.1697, 0.5005, 0.5425], ["N", 0.7491, 0.1561, 0.8899], ["O", 0.9286, 0.9759, 0.7801], ["O", 0.5585, 0.8276, 0.616], ["O", 0.8294, 0.6679, 0.5826], ["O", 0.903, 0.4311, 0.6321], ["O", 0.6028, 0.4037, 0.5467], ["Ga", 0.81, 0.7297, 0.5208], ["O", 0.2355, 0.7596, 0.841], ["N", 0.9552, 0.2828, 0.5882], ["B", 0.1615, 0.6889, 0.9453], ["O", 0.9713, 0.0192, 0.6054], ["O", 0.1172, 0.4395, 0.7124], ["O", 0.7301, 0.5968, 0.4973], ["O", 0.7884, 0.9673, 0.5078], ["B", 0.5001, 0.8769, 0.9579], ["O", 0.686, 0.2989, 0.702], ["B", 0.3672, 0.9135, 0.6958], ["B", 0.2361, 0.523, 0.9029], ["B", 0.3926, 0.3522, 0.4575], ["Ga", 0.9955, 0.1121, 0.4814], ["Ga", 0.452, 0.4502, 0.5348], ["Ga", 0.8425, 0.1017, 0.7913], ["Ga", 0.5741, 0.8771, 0.5663], ["B", 0.1626, 0.5505, 0.4696], ["O", 0.4072, 0.932, 0.4432], ["Ga", 0.6679, 0.2292, 0.9289], ["O", 0.6416, 0.6668, 0.9828], ["O", 0.3219, 0.0144, 0.9458], ["O", 0.4316, 0.87, 0.539], ["O", 0.8686, 0.2656, 0.8099], ["B", 0.7715, 0.0636, 0.7084], ["O", 0.3048, 0.4181, 0.5492], ["Ga", 0.5765, 0.2347, 0.4823]]}, "definitions": "The barrier for holes is the channel's valence edge less the insulator's, and that for electrons is the insulator's conduction edge less the channel's. By our own rule, the glass's valence edge passes over one filled level for every 20 anions, which in oxides usually puts it 0.2 to 0.7 eV under the highest, and with nitrogen can put it further. Its conduction edge passes over up to as many empty levels that are spread over fewer than ten atoms.", "run_times": ["r²SCAN and HSE06 on the channel's crystal in our DFT code (8 atoms): 85 s on 16 vCPUs (Intel Xeon).", "melt, quench and vibrations of the glass with PET-MAD, 6 runs (131 atoms): 3,171 to 3,318 s each on 4 vCPUs (AMD EPYC).", "r²SCAN relaxation of the glass in our DFT code, 6 runs (131 atoms): 313 to 1,326 s each on 16 vCPUs (Intel Xeon).", "levels of the glass in our DFT code, once with HSE06 and twice with dielectric-dependent PBE0, 6 runs (131 atoms): 345 to 1,066 s each on 16 vCPUs (AMD EPYC, Intel Xeon).", "melt and quench of the insulator on the channel with PET-MAD, 10 runs (265 atoms): 756 to 1,950 s each on 16 vCPUs (AMD EPYC, Intel Xeon).", "r²SCAN relaxation of the stack in our DFT code, 10 runs (265 atoms): 202 to 1,606 s each on 16 vCPUs (AMD EPYC, Intel Xeon)."]}